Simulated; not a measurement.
{"formula": "YCuAg2", "space_group": "Cmcm", "property": "Bader charges", "method": {"name": "r²SCAN, with Bader's analysis of the density", "program": "our DFT code", "known_error": "In our tests on over 100 crystals, our DFT code's and VASP's mean charges of an element differed by 0.01 e in the median, and by about 0.3 e at most, in perchlorates, where our DFT code's match a calculation with all the electrons."}, "notes": ["A Bader charge is not an oxidation state: in a salt it's usually smaller, and in an alloy it also counts how the atoms share the space.", "Our own script averages the atoms' charges, and gives any maximum of the density on a bond between two like atoms of a non-metal or metalloid to those atoms.", "Electrons between the atoms, as in an electride, count as an atom's unless the density has a maximum there."], "values": {"mean_charges_e": {"Y": 1.72, "Cu": -0.4, "Ag": -0.66}, "mean_basin_volumes_Å3": {"Y": 16.0, "Cu": 15.4, "Ag": 22.1}}, "structure": {"cell": {"a": 4.07, "b": 9.775, "c": 7.593}, "sites": [["Y", "4c", 0, 0.062, 0.25], ["Cu", "4c", 0, 0.771, 0.25], ["Ag", "8f", 0, 0.3585, 0.0564]], "relaxed_in": "r²SCAN", "starting_structure": "a calculated one from the Alexandria database"}, "ground_state": {"method": "r²SCAN", "program": "our DFT code", "energy_above_hull_meV_per_atom": 31, "magnetic_order": "none"}, "run_times": {"this_property": ["Our DFT code, r²SCAN single point with Bader charges (8 atoms, 600 k-points): 28 s on 4 vCPUs (AMD EPYC)."]}}